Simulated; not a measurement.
{"formula": "RbAgC2", "space_group": "P4/mmm", "property": "band gap", "method": {"name": "HSE06, without phonons or spin–orbit coupling, but for the values that name the coupling", "program": "dft", "known_error": "In our tests on 80 compounds of Cu or Ag, HSE06 missed the measured gap by 0.35 eV on average, and was usually too narrow."}, "structure": {"cell": {"a": 4.497, "c": 5.293}, "sites": [["Rb", "1a", 0, 0, 0], ["Ag", "1d", 0.5, 0.5, 0.5], ["C", "2h", 0.5, 0.5, 0.1171]], "relaxed_in": "r²SCAN", "starting_structure": "a calculated one from the Materials Cloud three-dimensional crystals database, as copied in the data set Massive Atomic Diversity"}, "values": {"band_gap_eV": 3.61, "gap_type": "indirect", "valence_top_at": "Z", "conduction_bottom_at": "A", "least_direct_gap_eV": 3.76, "least_direct_gap_at": "A", "band_gap_with_spin_orbit_eV": 3.52}, "ground_state": {"method": "r²SCAN", "program": "dft", "energy_above_hull_meV_per_atom": 359, "band_gap_eV": 2.81, "magnetic_order": "none"}, "notes_on_the_results": {"notes": ["The gap with spin–orbit coupling is HSE06's, less the 0.09 eV that the coupling takes from the gap in r²SCAN on this structure."]}, "run_times": {"this_property": ["HSE06 single point with band energies (4 atoms, 5×5×5 k-mesh, bands at 7 k-points): 9 s on 16 vCPUs (AMD EPYC).", "r²SCAN+SOC single point with band energies (4 atoms, 5×5×5 k-mesh, with a search for the band edges over many further k-points): 7 s on 16 vCPUs (AMD EPYC).", "Together these used 4.3 vCPU-minutes.", "Of these, the runs added for a study of the band edges with spin–orbit coupling (methods run: r²SCAN+SOC) used 1.9 vCPU-minutes.", "A calculation may also rest on runs that weren't added for it."]}}